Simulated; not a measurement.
{"formula": "EuCl2", "space_group": "Pnma", "property": "electric field gradients and quadrupole couplings", "method": {"name": "r²SCAN+rVV10", "program": "dft", "known_error": "In our tests on 74 crystals, none a known magnet or with a U, 83 quadrupole couplings lay typically 10% from the measured ones, but small ones can be far off, and in four salts with nearly degenerate d orbitals Fe's Mössbauer splittings were mostly 1.6 to 3 times too large."}, "notes": ["The gradients are for atoms at rest. Vzz is the tensor's principal value of largest size. A coupling is the size of eQVzz/h, for the isotope's tabulated quadrupole moment Q (Stone, IAEA, INDC(NDS)-0833, 2021). A site's number counts its element's sites in the structure's order.", "Spin–orbit coupling is left out, which can move the gradients at and beside Eu. In our tests it moved some heavy elements' by next to nothing, and Bi's in Bi₂Se₃ by over half.", "We haven't compared a gradient at Eu with measurement, so the known error doesn't cover it.", "The gradients are those of the magnetic state, whose order, uneven filling of the orbitals or slight distortion can give a site a gradient or an asymmetry that the structure's symmetry forbids. Where it makes a site's atoms differ, the largest is given. An NQR line leaves out the hyperfine field of that order, which would split it.", "The remaining notes are on the crystal's structure and ground state.", "r²SCAN can make the volume of a compound of divalent Eu 5% too small.", "Going by its formulas, the lowest mixture of competing phases holds more trivalent Eu than the crystal does. r²SCAN binds that ion too weakly, and so puts the crystal too low against that mixture, by up to about 30 meV per atom.", "r²SCAN puts europium's filled 4f states too high, so the real gap may be much wider than r²SCAN's.", "r²SCAN+rVV10 can choose the wrong magnetic order, or give one to a crystal that really has none."], "values": {"sites": {"Eu": {"Vzz_1e21_V_per_m2": -6.96, "asymmetry": 0.74, "isotope": "151Eu", "quadrupole_coupling_size_MHz": 152, "highest_NQR_line_MHz": 42.0}, "Cl1": {"Vzz_1e21_V_per_m2": -2.04, "asymmetry": 0.12, "Vzz_axis": "towards a neighbouring Eu", "isotope": "35Cl", "quadrupole_coupling_size_MHz": 4.03, "highest_NQR_line_MHz": 2.02}, "Cl2": {"Vzz_1e21_V_per_m2": 2.63, "asymmetry": 0.0, "Vzz_axis": "at 40° to its shortest bond (to Eu)", "isotope": "35Cl", "quadrupole_coupling_size_MHz": 5.2, "highest_NQR_line_MHz": 2.6}}}, "structure": {"cell": {"a": 7.447, "b": 4.435, "c": 8.902}, "sites": [["Eu", "4c", 0.2496, 0.25, 0.118], ["Cl", "4c", 0.0248, 0.25, 0.8334], ["Cl", "4c", 0.1435, 0.25, 0.4291]], "relaxed_in": "r²SCAN+rVV10", "starting_structure": "a calculated one from the Materials Project"}, "ground_state": {"method": "r²SCAN+rVV10", "program": "dft", "energy_above_hull_meV_per_atom": 0, "magnetic_order": "ferromagnetic"}, "notes_on_the_results": {"notes": ["By Löwdin's projections, Cl1's p orbital along the axis of Vzz holds 1.84 electrons, and the two across it 1.81 each on average; Cl2's p orbital along the axis of Vzz holds 1.78 electrons, and the two across it 1.82 each on average. These counts move charge from anions to cations, so they compare only between sites with like neighbours, and to about 0.03 electron. In our tests an imbalance of under 0.2 electron followed the gradient poorly."]}, "run_times": {"this_property": ["r²SCAN+rVV10 single point with electric field gradients (12 atoms, 160 k-points, spin-polarised): 31 s on 16 vCPUs (AMD EPYC).", "r²SCAN+rVV10 single point (12 atoms, 160 k-points, spin-polarised): 46 s on 16 vCPUs (AMD EPYC).", "Together these used 21 vCPU-minutes."]}}